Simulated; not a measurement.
{"formula": "Bi2WO6", "space_group": "Pca2_1", "property": "point defect", "of": {"defect": "O vacancy", "site": ["O", "4a", 0.2352, 0.5005, 0.7766]}, "method": {"name": "r²SCAN supercell at one k-point, searched from several starting structures in PBEsol, corrected for its size, and set against HSE06's band edges", "program": "VASP 6.6.1, with our DFT code for the band edges and the permittivity, and pydefect 0.10.1 for the correction", "known_error": "Seven anion vacancies' levels were 0.6 eV from measured ones on average; formation energies were 0.5 eV off for Schottky and Frenkel pairs, nearly all in halides, and a like calculation of neutral oxygen vacancies was 0.8 eV off."}, "notes": ["In such a compound of Bi and W, HSE06's gap may be too wide as well as too narrow, and the levels' depths err with it. The edges' error also passes into the formation energies of charged states, and of those with a shallow or localised carrier."], "caution": "Some of these results are doubtful; see the notes after them.", "values": {"host_band_gap_eV": 3.35, "stable_charges": [2, 0], "further_charges_may_be_stable": true, "transition_levels": [{"charges": "+2/0", "above_valence_band_eV": 2.77, "below_conduction_band_eV": 0.59}], "formation_energy_with_fermi_level_at_valence_band_top_eV": {"+2": -4.03, "+1": -1.04, "0": 1.51}, "formation_energy_with_fermi_level_in_mid_gap_eV": -0.67, "growth_for_these_energies": {"favours_the_defect": "most", "chemical_potentials_from_elements_at_0_K_eV": {"O": -2.43}, "in_equilibrium_with": ["elemental Bi", "solid Bi₂W₂O₉ from the Materials Project"]}, "opposite_growth": {"chemical_potentials_from_elements_at_0_K_eV": {"O": -1.1}, "in_equilibrium_with": ["O₂ gas at 1000 K and 1 bar"], "adds_to_formation_energy_eV": 1.33}, "capture_of_a_carrier": {"charge_before": 0, "captures": "hole", "zero_phonon_line_eV": 2.55, "relaxation_energy_eV": 0.89, "mean_phonon_energy_meV": 40, "huang_rhys_factor": 22.3, "classical_barrier_to_nonradiative_capture_eV": 0.77, "emission_peak_if_radiative_eV": 1.66, "emission_width_at_300_K_eV": 0.55}}, "structure": {"cell": {"a": 5.48, "b": 16.569, "c": 5.5}, "sites": [["Bi", "4a", 0.0228, 0.0768, 0], ["Bi", "4a", 0.0242, 0.5768, 0.4917], ["W", "4a", -0.0042, 0.7503, 0.0297], ["O", "4a", 0.0701, 0.1422, 0.6092], ["O", "4a", 0.0755, 0.643, 0.0977], ["O", "4a", 0.2149, 0.7694, 0.7952], ["O", "4a", 0.2283, 0.2688, 0.8498], ["O", "4a", 0.2356, 1.0003, 0.2863], ["O", "4a", 0.2352, 0.5005, 0.7766]], "relaxed_in": "r²SCAN", "starting_structure": "a measured one from the Crystallography Open Database"}, "ground_state": {"method": "r²SCAN", "program": "our DFT code", "energy_above_hull_meV_per_atom": 0, "magnetic_order": "none"}, "notes_on_the_results": {"notes": ["Charges from +2 to 0 were calculated, in a supercell of 144 atoms whose images lie 11.0 Å apart. There, at one mean-value k-point, away from Γ, VASP relaxed nine defect structures with PBEsol, and then, with r²SCAN, the best at each charge that the defect held. A relaxation stops, often at its first step in the second functional, once it is predicted to gain under 4 meV more in the first or 8 meV in the second, and that gain is counted. One that runs out of steps may have up to 50 meV left. The size correction (after Kumagai and Oba) uses a static permittivity of 34 to 49 by axis. Of three sites it is on the one that is lowest at a charge of +2, by 0.41 and 0.43 eV in PBEsol. Its other charges were started only there, and on another site its levels may differ. Of the six sites that O has, only three were calculated.", "Aligned by the mean electrostatic potential, HSE06's valence-band top lies 0.54 eV below r²SCAN's, and its conduction-band bottom 0.33 eV above r²SCAN's, whose gap is 2.48 eV with the supercell's settings. These values leave out spin–orbit coupling, which narrows the ground state's gap by 0.03 eV. Unless it is said below, a deep level stays put while those edges move, so its depth changes by that edge's shift.", "The level (+2/0) takes more than one electron at once (negative U), and there the charge +1 lies 0.22 eV higher.", "At a charge of +2, its 4 nearest Bi (at first 2.18 to 2.57 Å away) move by 0.1 to 0.4 Å outwards. At a charge of 0, its 4 nearest Bi (at first 2.18 to 2.57 Å away) move by up to 0.1 Å outwards and 0.3 Å inwards.", "At a charge of 0 the defect can capture a hole from the valence-band top, which frees 2.55 eV. The atoms then move, by 5.8 amu^½ Å in mass-weighted distance, and give 0.89 eV to phonons, so the emission peaks at 1.66 eV. Of that relaxation, 0.21 eV is the correction for the cell's size, mostly for the ions' polarisation beyond it. The motion and its forces are only those within the cell. By the forces that set off that motion, the phonons' mean energy is 40 meV, and so the Huang–Rhys factor is 22. That makes the band 0.44 eV wide at half its height in the cold, and 0.55 eV at 300 K. The two states' parabolas cross 0.77 eV up, which is the classical barrier to capture without light. Any error in HSE06's gap passes into these energies. This capture is at the level (+1/0), 2.55 eV above the valence-band top and 0.81 eV below the conduction-band bottom. That isn't among the levels above, since the state at a charge of +1 misses being stable by 0.22 eV where it comes nearest. In that state, with one unpaired electron and 51% of the atoms' spin on one Bi, its 4 nearest Bi (at first 2.18 to 2.57 Å away) move by up to 0.2 Å outwards. Stiff modes rule the phonons' mean energy, so the Huang–Rhys factor is a lower bound. The hole is taken from its band's edge, though by this method it first traps itself in this crystal, by 0.32 eV, which would lower the zero-phonon line by as much. In our tests in GaN, this method's emission peaks were 0.15 to 0.9 eV too low.", "No run was made at a negative charge, since the search stops where PBEsol shows no level of the defect's own for more electrons, so such a state isn't ruled out.", "O₂ is taken as no richer than at 1000 K and 1 bar, and all else is at 0 K. With the Fermi level less than 2.01 eV above the valence-band top its energy is below zero, so it would form until it had pushed the Fermi level back.", "The remaining notes are on the crystal's structure and ground state.", "Without spin–orbit coupling, a wide gap in r²SCAN of an oxide of Bi is typically within about 10% of the measured edge of absorption."]}, "run_times": {"this_property": ["Our DFT code, r²SCAN single point (36 atoms, 18 k-points): 54 s on 4 vCPUs (Intel Xeon Platinum 8488C).", "Our DFT code, HSE06 single point with band energies (36 atoms, 18 k-points, bands at 1 k-point): 3.6 min on 16 vCPUs (AMD EPYC).", "Our DFT code, r²SCAN single point with band energies (36 atoms, 36 k-points, bands at 4 k-points): 41 s on 4 vCPUs (AMD EPYC).", "Our DFT code, r²SCAN DFPT Γ-point phonons, permittivity and Born charges with their ground state (36 atoms, 32 k-points, further k-points of its own for the field's response): 10 s on one H100 GPU.", "pydefect, finite-size charge corrections, 12 runs: 3 to 9 s each on 4 vCPUs (AMD EPYC), summing to 68 s.", "Its runs, timed or not, include those on the perfect crystal, and any on an element, but not those behind its hull of competing phases."]}}